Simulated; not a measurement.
{"material": "amorphous SiO₂/largely crystalline HfO₂ with an oxide layer of 50% Mg and 50% Sr", "family": "dipole layers between amorphous silica and largely crystalline hafnia", "design": {"dopant": "Mg", "codopant": "Sr", "share": 50}, "added_cations_1e14_per_cm2": {"Mg": 3.63, "Sr": 3.63}, "method": "Learned potentials made this structure. NEP89 quenched the two films, and PET-MAD relaxed them, and then, with every mass set to 25 u, melted the middle of the stack at 5000 K, held it at 3200 K for 4.5 ps, cooled it to 1400 K in 9 ps and then to 100 K, and relaxed it. r²SCAN at 500 eV (PAW, Γ point, dipole correction) then relaxed it for up to 12 steps, towards 0.12 eV/Å. Atoms tagged 0 stayed where the potentials put them, and those tagged 2 moved as one body. The undoped stacks' and crystalline oxides' values were calculated beforehand in the DFT code, with the same PAW files. A threshold shift is the vacuum step of a blank, which is the same stack with a layer of HfO₂, less this stack's.", "check_against_measurements": "This method missed its check: for six elements, differences between mean shifts were 0.32 V off, where 0.25 was allowed and predicting no change gives 0.44. That supports a large change's direction, and not its size. The other quantities are unchecked. Measured with Sr alone, in other stacks: the most negative of five caps of unknown dose (Kirsch et al., Applied Physics Letters, 2008), whose shifts were 0.25 to 0.6 V in size (Sivasubramani et al., VLSI Symposium 2007).", "limits": "There is no silicon channel, gate metal or fixed charge, and the layer was put at the interface by hand. The potentials have no explicit long-range electrostatics. PET-MAD's energies favour large dipoles more than r²SCAN's do, so it probably exaggerates differences between layers. The slab's free faces can set its gap. The melt's height is fixed by an assumed volume for each oxide, which the added thickness mostly repeats.", "note": "This is one small glass. Its step scatters from glass to glass by 0.6 to 1.2 V, depending on the layer, so only the mean of many is a prediction. A state's shares are as the DFT code divides it among the atoms, and another division would give other shares.", "zero_of_the_shifts": "The blank only adds HfO₂ to HfO₂, which should shift nothing, yet its vacuum step lies 0.26 ± 0.05 V from that of the stack with no layer, for an unknown cause. So the zero of these shifts is unsure by about that much, and those from the blank were mostly more negative than the measured ones.", "threshold_shift_of_all_cells_V": {"mean": -0.717, "standard_error": 0.08, "cells": 128, "mean_from_the_stack_with_no_layer": -0.452}, "r2SCAN": {"vacuum_step_hafnia_less_silica_eV": 0.164, "slab_gap_eV": 3.279, "highest_filled_state_shares": {"O": 0.94, "Si": 0.0, "Hf": 0.06, "Sr": 0.0, "Mg": 0.01}, "lowest_empty_state_shares": {"O": 0.61, "Si": 0.26, "Hf": 0.05, "Sr": 0.05, "Mg": 0.02}, "threshold_shift_V": -1.955, "largest_force_left_eV_per_angstrom": 0.104, "dopants": {"Mg": {"effective_coordination_number": 4.05, "oxygen_bond_angstrom": 2.032, "share_of_its_oxygens_on_Si": 0.29, "share_of_its_oxygens_on_Hf": 0.71}, "Sr": {"effective_coordination_number": 5.03, "oxygen_bond_angstrom": 2.541, "share_of_its_oxygens_on_Si": 0.47, "share_of_its_oxygens_on_Hf": 0.76}}, "Si_O_Si_bridges": 43, "oxygens_on_one_Si": 10, "O_O_bonds": 0}, "structure_from_the_learned_potentials": {"cell_angstrom": [10.5, 10.5, 29.0], "elements": "O O Si O Si O Si O O O O Si O Si O O Si O O O O O O Si O O O O Si O O O Si Si Si O O Si O O Si O Si O O Si Si O O Si O Si Si O Si Si O O O O O O O O O O O Si O O Si Si Hf O O Hf O Hf Hf O O O O O O Hf O Hf O O O O O Hf Hf O Hf Hf O O Hf Hf O O Hf Hf Hf O O Hf O Hf O O O O O O Hf Hf O O O Hf O Hf O O O O O O O O O O O O Hf O O O Hf Hf O O Sr O Mg Sr Mg Mg O Sr O O Sr O O Mg", "tags": "1110001100010010101011111100111101111010010011000101000010111001101101012222221122122222112122221221112112112121112222121212112111211111211211211111111111111111", "positions_angstrom": [[5.502, 1.176, 12.39], [2.427, 4.711, 10.176], [1.753, 7.411, 11.474], [10.055, 2.446, 9.189], [4.059, 4.326, 6.239], [10.076, 6.903, 8.031], [1.793, 4.524, 11.681], [1.86, 9.64, 14.74], [9.13, 8.247, 6.152], [6.52, 6.773, 7.994], [8.006, 0.011, 6.084], [4.9, 7.788, 11.371], [5.602, 4.932, 6.173], [1.937, 6.441, 5.931], [1.284, 7.627, 9.953], [5.473, 0.71, 6.822], [7.548, 6.632, 11.402], [7.048, 4.171, 8.226], [8.567, 6.878, 12.614], [9.766, 10.467, 7.937], [9.602, 0.689, 10.556], [6.025, 6.79, 12.018], [5.346, 8.052, 9.849], [3.239, 1.337, 9.682], [5.134, 4.944, 9.819], [1.283, 8.703, 12.335], [3.003, 5.303, 5.393], [2.064, 6.485, 7.556], [1.611, 10.076, 13.221], [6.67, 2.906, 10.711], [3.942, 2.76, 9.918], [2.793, 4.396, 12.927], [3.913, 1.186, 6.666], [8.993, 5.829, 13.893], [6.631, 4.255, 9.824], [5.068, 9.141, 12.276], [1.078, 5.983, 11.894], [9.46, 9.825, 6.447], [7.655, 5.261, 10.585], [7.665, 1.368, 8.279], [1.809, 9.397, 6.189], [7.862, 7.811, 10.269], [6.841, 5.403, 7.171], [6.835, 9.361, 8.198], [7.962, 6.104, 15.109], [0.32, 1.907, 10.513], [6.793, 7.977, 9.053], [0.389, 10.054, 5.663], [3.007, 0.001, 5.956], [4.409, 0.099, 11.975], [3.948, 2.685, 5.947], [3.738, 4.264, 9.33], [1.074, 7.456, 8.392], [0.328, 6.162, 5.626], [9.141, 1.09, 8.953], [9.542, 6.713, 6.504], [0.853, 3.244, 14.489], [3.537, 4.511, 7.72], [4.122, 0.186, 10.373], [6.069, 3.5, 13.339], [10.456, 6.267, 14.315], [3.166, 1.264, 8.111], [1.465, 8.93, 7.751], [0.311, 0.56, 13.074], [3.385, 7.266, 11.518], [2.218, 7.992, 5.427], [1.744, 1.228, 10.282], [6.595, 2.402, 12.292], [8.254, 5.712, 6.391], [2.994, 0.285, 12.715], [6.946, 0.243, 7.328], [2.694, 8.577, 15.774], [9.848, 8.836, 23.17], [2.845, 2.339, 21.601], [8.094, 4.743, 23.596], [8.097, 0.929, 22.081], [9.843, 2.341, 21.598], [4.596, 0.929, 22.084], [4.668, 5.108, 17.706], [1.192, 4.645, 16.522], [2.845, 7.586, 21.584], [1.097, 9.981, 23.602], [1.207, 8.915, 19.662], [8.1, 9.985, 23.602], [9.847, 5.059, 21.782], [6.347, 8.838, 23.174], [6.345, 10.313, 21.792], [1.098, 6.174, 22.064], [0.884, 3.582, 19.503], [8.123, 6.735, 19.905], [4.593, 9.984, 23.607], [4.623, 8.862, 19.412], [9.852, 7.587, 21.582], [2.847, 3.592, 23.182], [6.346, 3.595, 23.177], [8.094, 2.299, 23.553], [2.692, 2.116, 19.32], [9.845, 3.593, 23.18], [9.848, 10.313, 21.786], [6.455, 1.044, 17.672], [6.482, 2.284, 19.396], [9.853, 2.54, 13.486], [4.598, 2.297, 23.558], [8.056, 3.643, 19.82], [6.23, 7.581, 19.426], [1.097, 0.928, 22.08], [0.183, 2.83, 16.41], [1.212, 6.437, 20.007], [1.096, 7.538, 23.54], [10.032, 7.661, 19.515], [1.097, 4.737, 23.598], [1.435, 5.133, 18.394], [6.074, 3.73, 18.058], [6.788, 8.932, 18.002], [6.347, 5.06, 21.776], [8.099, 7.544, 23.535], [6.342, 2.34, 21.597], [2.848, 5.057, 21.784], [2.941, 7.835, 19.493], [8.097, 6.178, 22.062], [8.177, 9.495, 15.554], [4.598, 4.741, 23.598], [6.362, 6.312, 17.837], [2.846, 8.835, 23.172], [0.921, 1.087, 19.948], [8.077, 10.343, 17.367], [1.092, 2.294, 23.554], [4.636, 6.33, 19.937], [1.641, 8.776, 17.042], [9.581, 9.108, 18.185], [6.348, 7.59, 21.583], [4.177, 9.084, 16.223], [9.747, 1.108, 17.74], [2.982, 0.252, 18.497], [8.104, 1.048, 19.898], [3.25, 3.902, 18.523], [4.6, 7.544, 23.535], [8.887, 4.301, 13.379], [9.645, 2.482, 19.428], [2.846, 10.312, 21.788], [2.6, 7.122, 15.099], [4.64, 1.574, 19.916], [4.597, 6.176, 22.063], [1.001, 10.396, 18.197], [4.8, 4.887, 15.734], [1.586, 1.858, 17.413], [7.196, 3.656, 15.717], [0.629, 3.205, 11.551], [4.464, 4.354, 13.897], [10.072, 7.704, 16.125], [8.206, 5.152, 18.534], [4.801, 10.186, 17.922], [9.256, 3.673, 17.564], [6.212, 7.713, 15.798], [8.014, 1.711, 12.667], [10.058, 6.259, 18.102], [8.596, 9.887, 13.111], [9.132, 2.042, 15.224], [2.99, 6.476, 17.984], [1.63, 5.38, 14.737]]}, "structure_after_r2SCAN": {"cell_angstrom": [10.5, 10.5, 29.0], "elements": "O O Si O Si O Si O O O O Si O Si O O Si O O O O O O Si O O O O Si O O O Si Si Si O O Si O O Si O Si O O Si Si O O Si O Si Si O Si Si O O O O O O O O O O O Si O O Si Si Hf O O Hf O Hf Hf O O O O O O Hf O Hf O O O O O Hf Hf O Hf Hf O O Hf Hf O O Hf Hf Hf O O Hf O Hf O O O O O O Hf Hf O O O Hf O Hf O O O O O O O O O O O O Hf O O O Hf Hf O O Sr O Mg Sr Mg Mg O Sr O O Sr O O Mg", "tags": "1110001100010010101011111100111101111010010011000101000010111001101101012222221122122222112122221221112112112121112222121212112111211111211211211111111111111111", "positions_angstrom": [[5.519, 1.136, 12.341], [2.412, 4.704, 10.15], [1.751, 7.375, 11.469], [10.055, 2.446, 9.189], [4.059, 4.326, 6.239], [10.076, 6.903, 8.031], [1.8, 4.496, 11.664], [1.988, 9.608, 14.649], [9.13, 8.247, 6.152], [6.52, 6.773, 7.994], [8.006, 0.011, 6.084], [4.882, 7.76, 11.349], [5.602, 4.932, 6.173], [1.937, 6.441, 5.931], [1.281, 7.598, 9.946], [5.473, 0.71, 6.822], [7.539, 6.622, 11.393], [7.048, 4.171, 8.226], [8.532, 6.855, 12.622], [9.766, 10.467, 7.937], [9.609, 0.672, 10.539], [6.009, 6.764, 11.989], [5.34, 8.043, 9.832], [3.242, 1.32, 9.681], [5.131, 4.927, 9.818], [1.295, 8.69, 12.29], [3.003, 5.303, 5.393], [2.064, 6.485, 7.556], [1.643, 10.061, 13.164], [6.679, 2.888, 10.692], [3.93, 2.749, 9.924], [2.814, 4.344, 12.89], [3.913, 1.186, 6.666], [8.946, 5.735, 13.847], [6.631, 4.244, 9.825], [5.027, 9.11, 12.254], [1.077, 5.949, 11.891], [9.46, 9.825, 6.447], [7.654, 5.26, 10.564], [7.665, 1.368, 8.279], [1.809, 9.397, 6.189], [7.856, 7.807, 10.268], [6.841, 5.403, 7.171], [6.835, 9.361, 8.198], [7.9, 5.931, 15.061], [0.33, 1.882, 10.499], [6.793, 7.977, 9.053], [0.389, 10.054, 5.663], [3.007, 0.001, 5.956], [4.415, 0.079, 11.929], [3.948, 2.685, 5.947], [3.733, 4.253, 9.334], [1.074, 7.456, 8.392], [0.328, 6.162, 5.626], [9.141, 1.09, 8.953], [9.542, 6.713, 6.504], [0.83, 3.215, 14.456], [3.537, 4.511, 7.72], [4.149, 0.164, 10.323], [6.057, 3.45, 13.322], [10.404, 6.169, 14.294], [3.166, 1.264, 8.111], [1.465, 8.93, 7.751], [0.337, 0.536, 13.036], [3.38, 7.213, 11.485], [2.218, 7.992, 5.427], [1.74, 1.188, 10.244], [6.603, 2.368, 12.271], [8.254, 5.712, 6.391], [2.987, 0.314, 12.62], [6.946, 0.243, 7.328], [2.681, 8.476, 15.701], [9.874, 8.687, 23.163], [2.871, 2.19, 21.594], [8.12, 4.594, 23.59], [8.123, 0.78, 22.075], [9.869, 2.192, 21.591], [4.622, 0.78, 22.078], [4.672, 5.003, 17.737], [1.145, 4.549, 16.516], [2.871, 7.438, 21.578], [1.123, 9.832, 23.595], [1.263, 8.754, 19.579], [8.126, 9.836, 23.596], [9.873, 4.91, 21.775], [6.373, 8.689, 23.167], [6.371, 10.165, 21.786], [1.124, 6.026, 22.058], [0.873, 3.437, 19.464], [8.15, 6.594, 19.9], [4.619, 9.835, 23.6], [4.64, 8.717, 19.409], [9.878, 7.438, 21.575], [2.873, 3.443, 23.176], [6.372, 3.446, 23.171], [8.12, 2.15, 23.547], [2.708, 1.974, 19.293], [9.871, 3.444, 23.173], [9.874, 10.164, 21.779], [6.479, 0.931, 17.644], [6.486, 2.142, 19.391], [9.853, 2.506, 13.445], [4.624, 2.148, 23.551], [8.076, 3.497, 19.814], [6.26, 7.44, 19.429], [1.123, 0.779, 22.073], [0.169, 2.723, 16.393], [1.241, 6.285, 20.002], [1.122, 7.39, 23.534], [10.066, 7.52, 19.522], [1.123, 4.588, 23.591], [1.461, 4.999, 18.388], [6.031, 3.578, 18.069], [6.79, 8.798, 18.003], [6.373, 4.911, 21.77], [8.125, 7.396, 23.529], [6.368, 2.191, 21.591], [2.874, 4.908, 21.777], [2.978, 7.678, 19.514], [8.123, 6.029, 22.056], [8.205, 9.366, 15.594], [4.624, 4.592, 23.592], [6.393, 6.172, 17.839], [2.872, 8.687, 23.166], [0.949, 0.937, 19.924], [8.091, 10.209, 17.411], [1.118, 2.145, 23.548], [4.666, 6.172, 19.904], [1.566, 8.719, 16.9], [9.576, 8.972, 18.218], [6.374, 7.441, 21.577], [4.169, 8.911, 16.205], [9.761, 0.984, 17.704], [2.999, 0.128, 18.436], [8.115, 0.886, 19.863], [3.243, 3.778, 18.505], [4.626, 7.395, 23.529], [8.888, 4.247, 13.227], [9.654, 2.328, 19.43], [2.872, 10.163, 21.782], [2.536, 7.027, 15.024], [4.651, 1.433, 19.898], [4.623, 6.027, 22.056], [1.021, 10.27, 18.153], [4.815, 4.837, 15.753], [1.589, 1.748, 17.369], [7.152, 3.487, 15.773], [0.654, 3.175, 11.525], [4.477, 4.347, 13.903], [10.036, 7.534, 16.149], [8.251, 5.024, 18.545], [4.813, 10.034, 17.902], [9.211, 3.532, 17.518], [6.211, 7.559, 15.817], [8.011, 1.658, 12.63], [10.074, 6.121, 18.113], [8.611, 9.873, 13.24], [9.131, 1.949, 15.156], [2.99, 6.371, 17.954], [1.573, 5.277, 14.727]]}, "run_times": ["melt and quench of 2 cells with the learned potential PET-MAD, 64 runs (160 atoms): 1,977 to 6,755 s each on 4 vCPUs (AMD EPYC, Intel Xeon).", "r²SCAN relaxation, 128 runs (160 atoms): 87 to 1,146 s each on 16 vCPUs (AMD EPYC, Intel Xeon).", "HSE06 single point, 4 runs (160 atoms): 406 to 487 s each on 16 vCPUs (AMD EPYC)."]}